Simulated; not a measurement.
{"formula": "V5O12", "space_group": "P2_1/c", "property": "vacancy", "of": {"defect": "O vacancy", "charge": 0}, "method": {"name": "r²SCAN+U (U = 1 eV on V) supercell, relaxed in a fixed cell", "program": "dft", "known_error": ""}, "notes": ["Only the neutral defect was calculated, though in a crystal with a gap a charged one may cost less.", "An element's sites are numbered in the order in which the structure lists them.", "The remaining notes are on the crystal's structure and ground state.", "r²SCAN+U can choose the wrong magnetic order, or give one to a crystal that really has none.", "A U can give moments to a compound with one d electron that really has none, as it does the metal SrVO₃, and VO₂, whose ions really pair."], "caution": "The crystal's structure or ground state is in some doubt; see the notes after the results.", "structure": {"cell": {"a": 8.919, "b": 8.957, "c": 15.287, "beta": 124.99}, "sites": [["V", "4e", 0.0394, 0.1192, 0.1414], ["V", "4e", 0.1311, 0.5316, 0.8751], ["V", "4e", 0.242, 0.6226, 0.1395], ["V", "4e", 0.3861, 0.5238, 0.6297], ["V", "4e", 0.4764, 0.2485, 0.9978], ["O", "4e", 0.0321, 0.2, 0.6677], ["O", "4e", 0.0696, 0.4932, 0.7459], ["O", "4e", 0.0613, 0.5949, 0.1441], ["O", "4e", 0.1953, 0.5713, 0.022], ["O", "4e", 0.1511, 0.5737, 0.4713], ["O", "4e", 0.2283, 0.0919, 0.1349], ["O", "4e", 0.3015, 0.1299, 0.4397], ["O", "4e", 0.302, 0.6935, 0.6648], ["O", "4e", 0.3253, 0.666, 0.9104], ["O", "4e", 0.4273, 0.5071, 0.2415], ["O", "4e", 0.4346, 0.11, 0.0642], ["O", "4e", 0.4947, 0.1713, 0.9033]], "relaxed_in": "r²SCAN+U (U = 1 eV on V)", "starting_structure": "a calculated one from the Materials Project"}, "values": {"formation_energy_with_its_atom_put_in_its_element_eV": null, "element_as": null, "change_of_net_moment_muB": null}, "ground_state": {"method": "r²SCAN+U", "program": "dft", "energy_above_hull_meV_per_atom": 28, "magnetic_order": "ferromagnetic", "kind_of_order_is_decided_in_this_method": false}, "notes_on_the_results": {"notes": ["Its energy isn't settled. Of the 100 atoms over 5.0 Å away, it moves 1 by more than the 0.5 Å that is allowed. The largest such move is O's 0.79 Å, so the supercell may be too small for it, or the crystal unstable. In a supercell of 136 atoms that repeats every 12.6 Å, the calculation gave 1.62 eV for the vacancy on O5, against O₂'s fitted energy. The cell's net moment changed by +2.00 μB. A lone vacancy's energy in this crystal may be very different, so nothing here counts as a value. A learned potential (PET-OMat) gave DFT its first guess.", "The remaining notes are on the crystal's structure and ground state.", "The magnetic order is undecided, since the lowest states are too close to rank with confidence."]}, "run_times": {"this_property": ["The learned potential PET-OMat, relaxations of a supercell with a vacancy (135 atoms, 12 defect positions): 12 min on 16 vCPUs (AMD EPYC).", "r²SCAN+U relaxation in a fixed cell, 41 runs (9 k-points, spin-polarised): from 12 min (135 atoms, 11 steps) to 38 min (135 atoms, 24 steps) on 16 vCPUs, summing to 16 h.", "r²SCAN+U single point, 6 runs (spin-polarised): from 32 s (68 atoms, 18 k-points) to 8.5 min (135 atoms, 3×3×3 k-mesh) on 16 vCPUs (AMD EPYC), summing to 34 min.", "Together these used 261 vCPU-hours.", "Its runs, timed or not, include those on the perfect crystal, but not any shared ones behind its element's energy."]}}